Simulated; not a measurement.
{"formula": "Pb4Fe3O8Cl", "space_group": "P4/mmm", "property": "magnetic ordering temperature, exchange couplings and magnons", "method": {"name": "r²SCAN linear response, with a classical Monte Carlo", "program": "The DFT code and UppASD 6.0.2", "known_error": "On insulators it came within a fifth of the measured ordering temperature for 10 of 16 in our first test, but within a quarter for only 3 of 11 in a second, where it gave 0.5 to 5 times the measured one."}, "notes": ["The spins are turned slightly, with all the electrons free to relax, and the energy is mapped on E = −Σ J e·e over pairs of unit vectors, so a positive J favours parallel spins.", "The magnons are from linear spin-wave theory without anisotropy.", "The response is on a k-mesh of 49 points, with 332 empty bands and a smearing of 0.05 eV.", "The response leaves out the U with which the crystal was relaxed.", "The Curie–Weiss temperature is much rougher than an ordering temperature, and can have the wrong sign where couplings compete.", "A coupling's neighbours are the number of such pairs that an atom of its first site has, on average.", "With the same couplings, quantum spins S would have mean-field and Curie–Weiss temperatures (S + 1)/S times as large as these classical ones.", "For Cr, Mn, Fe and Ni, r²SCAN's couplings are about 1.1 to 1.7 times too strong (judging by Alaei et al., arXiv:2504.15764). Classical spins order too low, which partly hides that in the temperature.", "An element's sites are numbered as they come in the structure.", "The values leave out spin–orbit coupling.", "The remaining notes are on the crystal's structure and ground state.", "In our tests on oxides, the gap in r²SCAN with a U missed measured ones by 0.5 eV on average, and was about as often too wide as too narrow.", "With spin–orbit coupling a gap in r²SCAN+U is usually too narrow, so it needn't be nearer the real one than the gap without.", "r²SCAN+U can choose the wrong magnetic order, or give one to a crystal that really has none."], "caution": "Some of these results are doubtful; see the notes after them.", "values": {"neel_temperature_K": 587, "mean_field_temperature_K": 1040, "curie_weiss_temperature_K": -1050, "model_keeps_the_order": true, "magnon_bandwidth_meV": 124, "fastest_magnon_speed_km_per_s": 40, "slowest_magnon_speed_km_per_s": 8.1, "mean_spins_with_what_they_induce_μB": {"Fe1": 4.62, "Fe2": 4.68}, "chief_couplings": [{"pair": "Fe1–Fe2", "distance_Å": 3.92, "neighbours": 2, "spins": "opposed", "J_meV": -65.7}, {"pair": "Fe1–Fe2", "distance_Å": 5.55, "neighbours": 8, "spins": "parallel", "J_meV": -1.1}, {"pair": "Fe1–Fe1", "distance_Å": 3.93, "neighbours": 4, "spins": "opposed", "J_meV": -41.9}, {"pair": "Fe2–Fe2", "distance_Å": 3.93, "neighbours": 4, "spins": "opposed", "J_meV": -46.9}, {"pair": "Fe2–Fe2", "distance_Å": 7.52, "neighbours": 1, "spins": "opposed", "J_meV": -0.23}, {"pair": "Fe2–Fe2", "distance_Å": 7.85, "neighbours": 1, "spins": "parallel", "J_meV": 4.5}, {"pair": "Fe2–Fe2", "distance_Å": 7.85, "neighbours": 4, "spins": "parallel", "J_meV": 0.3}]}, "structure": {"cell": {"a": 3.926, "c": 15.362}, "sites": [["Pb", "2g", 0, 0, 0.1155], ["Pb", "2g", 0, 0, 0.3781], ["Fe", "1c", 0.5, 0.5, 0], ["Fe", "2h", 0.5, 0.5, 0.2552], ["O", "2f", 0, 0.5, 0], ["O", "2h", 0.5, 0.5, 0.1339], ["O", "4i", 0, 0.5, 0.2871], ["Cl", "1d", 0.5, 0.5, 0.5]], "relaxed_in": "r²SCAN+U (U = 2.5 eV on Fe)", "starting_structure": "a calculated one from the Materials Project"}, "measured": ["The measured magnetic order is antiferromagnetic, with antiparallel neighbours along all three axes, at 10 K, by neutron diffraction, on a powder (Knee and Weller, Journal of Materials Chemistry, 2001).", "A real order can be non-collinear, or repeat over a longer distance than any of the few arrangements that are calculated."], "ground_state": {"method": "r²SCAN+U", "program": "dft", "energy_above_hull_meV_per_atom": 19, "magnetic_order": "antiferromagnetic"}, "notes_on_the_results": {"notes": ["In this calculation it is an insulator. The moment on O2 (0.14 μB) counts as induced, and not as a spin.", "All of one atom's couplings add up to: Fe1 +298, Fe2 +251 meV. In such a sum each counts as positive where it favours this order. The model fades them out between 7 and 14 Å, and each sum is of the faded ones, though the chief couplings are given whole. In the model, parallel spins lie 269 meV per spin above this order, with the structure held.", "In the model this order is stable against every small turn, so no spiral, canting or other order lies lower.", "In one direction its order has next to no stiffness, since its layers or chains are hardly coupled or since couplings cancel, and a lone layer or chain of such spins never quite orders. So the Monte Carlo's figure is only an estimate: the temperature at which the order spreads across the finite sample that was simulated, or across one of its layers. Whether and where the real crystal orders would depend on its anisotropy and on quantum fluctuations, which are left out.", "The remaining notes are on the crystal's structure and ground state.", "The ground state's band edges weren't searched for again with spin–orbit coupling, so its gap with that may be too wide."]}, "run_times": {"this_property": ["r²SCAN single point (32 atoms, 49 k-points, spin-polarised, light settings): 8 s on 16 vCPUs (AMD EPYC).", "r²SCAN single point with exchange couplings (32 atoms, 49 k-points, spin-polarised): 8.7 min on 16 vCPUs (AMD EPYC).", "UppASD, classical Heisenberg Monte Carlo temperature scan with the model's ground state and spin waves (6 spins and 416 couplings per cell, supercells of some thousands of spins): 62 s on 16 vCPUs (AMD EPYC).", "Together these used 2.6 vCPU-hours."]}}